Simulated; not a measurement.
{"formula": "Tl2AgPdF6", "space_group": "I4/m", "property": "Bader charges", "method": {"name": "r²SCAN, with Bader's analysis of the density", "program": "our DFT code", "known_error": "In our tests on over 100 crystals, our DFT code's and VASP's mean charges of an element differed by 0.01 e in the median, and by about 0.3 e at most, in perchlorates, where our DFT code's match a calculation with all the electrons."}, "notes": ["A Bader charge is not an oxidation state: in a salt it's usually smaller, and in an alloy it also counts how the atoms share the space.", "Our own script averages the atoms' charges, and gives any maximum of the density on a bond between two like atoms of a non-metal or metalloid to those atoms.", "Electrons between the atoms, as in an electride, count as an atom's unless the density has a maximum there.", "The values leave out spin–orbit coupling.", "The remaining notes are on the crystal's structure and ground state.", "Without a U, r²SCAN can turn an insulating oxide or halide with moments into a metal.", "r²SCAN can give a metal moments that are too large, or that the real one lacks, and can choose the wrong order."], "caution": "The crystal's structure or ground state is in some doubt; see the notes after the results.", "structure": {"cell": {"a": 6.113, "c": 8.719}, "sites": [["Tl", "4d", 0, 0.5, 0.25], ["Ag", "2a", 0, 0, 0], ["Pd", "2b", 0, 0, 0.5], ["F", "4e", 0, 0, 0.258], ["F", "8h", 0.247, 0.2816, 0]], "relaxed_in": "r²SCAN", "starting_structure": "a calculated one from the Open Quantum Materials Database"}, "values": {"mean_charges_e": {"Tl": 0.9, "Ag": 1.0, "Pd": 1.45, "F": -0.71}, "mean_basin_volumes_Å3": {"Tl": 27.4, "Ag": 15.7, "Pd": 12.5, "F": 13.3}}, "ground_state": {"method": "r²SCAN", "program": "our DFT code", "energy_above_hull_meV_per_atom": 10, "magnetic_order": "ferromagnetic"}, "notes_on_the_results": {"notes": ["The remaining notes are on the crystal's structure and ground state.", "The Pd ions lie on a symmetry axis and, by a rough count from the net moment, may have their d level partly filled, and no run started from a Jahn–Teller distortion that alternates from ion to ion. So r²SCAN could have missed a gap that needs such a distortion, or an order of the orbitals or charges."]}, "run_times": {"this_property": ["Our DFT code, r²SCAN single point with Bader charges (10 atoms, 8×8×8 k-mesh, spin-polarised): 11 s on 16 vCPUs (AMD EPYC)."]}}